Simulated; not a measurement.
{"formula": "Nd2TiO5", "space_group": "Pnma", "property": "band gap", "method": {"name": "HSE06, without phonons or spin–orbit coupling", "program": "our DFT code"}, "notes": ["HSE06's band edges were sought on its k-mesh, at points where the ground state's bands lie at or near their edges, and where its own levels pointed to a narrower gap. So a place that symmetry doesn't fix is usually taken from those bands, and is only rough.", "Real 4f levels can lie within the gap, and absorb light below it.", "Coordinates of k are in the reciprocal axes of the conventional cell.", "The remaining notes are on the crystal's structure and ground state.", "Nd is calculated as trivalent, with its 4f electrons held in the core, so their moment and levels are left out. Its PAW file is pslibrary's, regenerated with an added f projector that was set by agreement with VASP."], "structure": {"cell": {"a": 10.756, "b": 3.841, "c": 11.484}, "sites": [["Nd", "4c", 0.1056, 0.25, 0.2198], ["Nd", "4c", 0.1379, 0.25, 0.556], ["Ti", "4c", 0.1828, 0.25, 0.8757], ["O", "4c", 0.0223, 0.25, 0.841], ["O", "4c", 0.223, 0.25, 0.0355], ["O", "4c", 0.2644, 0.25, 0.3784], ["O", "4c", 0.2667, 0.25, 0.7299], ["O", "4c", 0.4913, 0.25, 0.1039]], "relaxed_in": "r²SCAN", "starting_structure": "a measured one from the Crystallography Open Database"}, "values": {"band_gap_eV": 5.18, "gap_type": "indirect", "valence_top_at": "near k = (0.5, 0.35, 0)", "conduction_bottom_at": "Γ", "least_direct_gap_eV": 5.27, "least_direct_gap_at": "Γ"}, "ground_state": {"method": "r²SCAN", "program": "our DFT code", "energy_above_hull_meV_per_atom": 0, "band_gap_eV": 3.88, "magnetic_order_without_4f_moments": "none"}, "notes_on_the_results": {"on_the_method": {"known_error": "In our tests on 35 oxides of early transition metals to which it gave over 4 eV, HSE06's gap was always wider than the measured one, mostly an edge of absorption, by 1.0 eV on average."}}, "run_times": {"this_property": ["Our DFT code, HSE06 single point with band energies (32 atoms, 12 k-points, bands at 7 k-points): 6.0 min on 16 vCPUs (AMD EPYC)."]}}